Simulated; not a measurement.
{"formula": "Fe2O(PO4)", "space_group": "C2/c", "property": "quasiparticle band gap", "method": {"name": "G₀W₀ from r²SCAN, without phonons or spin–orbit coupling", "program": "VASP 6.6.1", "known_error": "In our tests on 16 magnetic insulators of 3d metals, G₀W₀ from r²SCAN missed the measured gap, mostly an optical one, by 0.35 eV on average and by 1.1 at worst, and was usually too narrow, but in one more, which r²SCAN leaves nearly without a gap, it was 2.3 eV too narrow."}, "notes": ["The remaining notes are on the crystal's structure and ground state.", "In our tests on oxides, the gap in r²SCAN with a U missed measured ones by 0.5 eV on average, and was about as often too wide as too narrow.", "r²SCAN+U can choose the wrong magnetic order, or give one to a crystal that really has none."], "structure": {"cell": {"a": 7.598, "b": 7.594, "c": 7.279, "beta": 121.05}, "sites": [["Fe", "4a", 0, 0, 0], ["Fe", "4c", 0.25, 0.25, 0], ["P", "4e", 0, 0.3753, 0.25], ["O", "4e", 0, 0.8872, 0.25], ["O", "8f", 0.0379, 0.2571, 0.1031], ["O", "8f", 0.1878, 0.4951, 0.3738]], "relaxed_in": "r²SCAN+U (U = 2.5 eV on Fe)", "starting_structure": "a measured one from the Crystallography Open Database"}, "values": {"band_gap_eV": null}, "ground_state": {"method": "r²SCAN+U", "program": "our DFT code", "energy_above_hull_meV_per_atom": 2, "band_gap_eV": 0.45, "magnetic_order": "antiferromagnetic"}, "notes_on_the_results": {"notes": ["G₀W₀ gives no result, since VASP's run in r²SCAN ended with no gap, and so would screen the crystal as a metal."]}, "run_times": {"this_property": ["VASP, ground state for G₀W₀, unfinished (16 atoms, 2×2×2 k-mesh): 3.7 min on 16 vCPUs (AMD EPYC)."]}}